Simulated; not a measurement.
{"material": "amorphous SiO₂/largely crystalline HfO₂ with an oxide layer of 75% Ti and 25% C", "family": "dipole layers between amorphous silica and largely crystalline hafnia", "design": {"dopant": "Ti", "codopant": "C", "share": 25}, "added_cations_1e14_per_cm2": {"C": 1.81, "Ti": 5.44}, "method": "Learned potentials made this structure. NEP89 quenched the two films, and PET-MAD relaxed them, and then, with every mass set to 25 u, melted the middle of the stack at 5000 K, held it at 3200 K for 4.5 ps, cooled it to 1400 K in 9 ps and then to 100 K, and relaxed it. r²SCAN at 500 eV (PAW, Γ point, dipole correction) then relaxed it for up to 12 steps, towards 0.12 eV/Å. Atoms tagged 0 stayed where the potentials put them, and those tagged 2 moved as one body. The undoped stacks' and crystalline oxides' values were calculated beforehand in the DFT code, with the same PAW files. A threshold shift is the vacuum step of a blank, which is the same stack with a layer of HfO₂, less this stack's. In trials with C alone, no chain of bonds joined the silica to the hafnia in 12 of 16 cells. The shift of such a cell is that of two separate faces with the oxide between them, and not of a bonded gate stack. About half of the carbon was free CO₂.", "check_against_measurements": "This method missed its check: for six elements, differences between mean shifts were 0.32 V off, where 0.25 was allowed and predicting no change gives 0.44. That supports a large change's direction, and not its size. The other quantities are unchecked. No measured shift was compared for C. Measured with Ti alone, in other stacks: about +0.25 V for 1 nm of its oxide (Maeng et al., Applied Physics Letters 96, 082905, 2010).", "limits": "There is no silicon channel, gate metal or fixed charge, and the layer was put at the interface by hand. The potentials have no explicit long-range electrostatics. PET-MAD's energies favour large dipoles more than r²SCAN's do, so it probably exaggerates differences between layers. The slab's free faces can set its gap. The melt's height is fixed by an assumed volume for each oxide, which the added thickness mostly repeats.", "note": "This is one small glass. Its step scatters from glass to glass by 0.6 to 1.2 V, depending on the layer, so only the mean of many is a prediction. A state's shares are as the DFT code divides it among the atoms, and another division would give other shares.", "zero_of_the_shifts": "The blank only adds HfO₂ to HfO₂, which should shift nothing, yet its vacuum step lies 0.26 ± 0.05 V from that of the stack with no layer, for an unknown cause. So the zero of these shifts is unsure by about that much, and those from the blank were mostly more negative than the measured ones. This layer's mean shift is negative from the blank and positive from the stack with no layer, so the calculation doesn't show which way it moves a threshold.", "threshold_shift_of_all_cells_V": {"mean": -0.143, "standard_error": 0.059, "cells": 124, "mean_from_the_stack_with_no_layer": 0.131}, "r2SCAN": {"vacuum_step_hafnia_less_silica_eV": -1.688, "slab_gap_eV": 2.454, "highest_filled_state_shares": {"Si": 0.04, "O": 0.96, "Hf": 0.01, "Ti": 0.0, "C": 0.0}, "lowest_empty_state_shares": {"Si": 0.0, "O": 0.21, "Hf": 0.03, "Ti": 0.76, "C": 0.0}, "threshold_shift_V": 0.315, "largest_force_left_eV_per_angstrom": 0.093, "dopants": {"C": {"effective_coordination_number": 2.94, "oxygen_bond_angstrom": 1.28, "share_of_its_oxygens_on_Si": 0.0, "share_of_its_oxygens_on_Hf": 1.0}, "Ti": {"effective_coordination_number": 3.83, "oxygen_bond_angstrom": 1.843, "share_of_its_oxygens_on_Si": 0.19, "share_of_its_oxygens_on_Hf": 0.67}}, "Si_O_Si_bridges": 44, "oxygens_on_one_Si": 8, "O_O_bonds": 0}, "structure_from_the_learned_potentials": {"cell_angstrom": [10.5, 10.5, 29.0], "elements": "Si Si Si O Si O Si O O O O Si Si Si Si O O Si O Si Si O O Si O Si O O Si O O Si O Si O Si Si O Si Si Si O O O O O O O O Si O O O O Si O O O O O O O O O O O O O O O O O O Hf Hf O O O O O O O O O Hf O O O O O O O O Hf O O O Hf O Hf O O Hf O Hf Hf Hf O O O Hf O O Hf Hf O O Hf O O Hf Hf O O O Hf Hf O O Hf Hf O Hf O O O O Hf Hf O O Hf O O O O Ti O O O O O Ti O Ti Ti C O O O C O O Ti Ti O O O", "tags": "101111000111011101011101101001101000010001110000010101001001000001010111211112112111222122212111221211221122222222112222112121111211212112121221111111111111111111111111", "positions_angstrom": [[4.331, 7.387, 10.339], [4.583, 10.281, 6.044], [8.121, 6.296, 11.713], [2.602, 10.054, 12.088], [9.408, 8.979, 11.761], [8.52, 3.844, 9.987], [7.96, 3.932, 8.429], [3.571, 0.845, 5.286], [2.392, 4.998, 7.548], [9.875, 10.443, 17.908], [5.704, 6.935, 9.558], [0.803, 1.596, 14.927], [2.43, 1.911, 5.802], [3.575, 10.394, 10.879], [5.343, 2.268, 10.427], [2.827, 0.598, 9.622], [4.439, 0.126, 7.646], [1.378, 4.004, 12.824], [9.932, 1.533, 7.302], [9.342, 3.67, 11.381], [8.214, 1.071, 10.994], [3.139, 6.611, 9.578], [4.771, 2.489, 8.824], [1.584, 9.676, 13.249], [5.333, 3.681, 11.154], [3.667, 1.329, 8.448], [0.465, 3.74, 11.453], [2.744, 3.464, 5.374], [8.448, 7.494, 6.6], [0.097, 9.626, 12.612], [4.268, 9.012, 10.376], [3.612, 7.319, 6.331], [1.283, 2.072, 16.389], [7.721, 10.218, 5.862], [0.664, 5.128, 5.682], [2.115, 6.365, 8.379], [6.062, 6.389, 8.069], [8.848, 2.224, 11.968], [2.249, 4.91, 5.923], [8.604, 1.15, 8.156], [9.87, 1.815, 5.698], [2.934, 4.239, 12.612], [10.034, 8.568, 10.312], [8.637, 6.436, 10.144], [9.361, 3.34, 5.361], [0.924, 1.578, 5.233], [7.606, 2.42, 7.971], [9.434, 7.773, 7.878], [8.337, 8.736, 5.56], [9.824, 7.271, 9.357], [4.711, 6.505, 7.209], [4.558, 1.115, 11.289], [7.852, 10.403, 7.475], [8.76, 7.629, 12.422], [9.651, 4.77, 6.104], [9.295, 4.494, 7.677], [0.657, 6.388, 9.109], [6.132, 10.405, 5.517], [3.072, 6.178, 5.274], [8.887, 4.93, 12.393], [4.128, 8.732, 5.744], [7.008, 7.414, 7.294], [8.808, 6.131, 5.77], [6.715, 4.896, 8.059], [2.352, 7.602, 7.34], [4.748, 10.246, 14.966], [8.712, 0.802, 5.119], [4.177, 6.808, 11.824], [2.51, 1.845, 7.43], [9.118, 0.909, 9.655], [6.627, 5.98, 12.072], [8.237, 10.118, 11.7], [8.667, 1.657, 23.808], [3.001, 6.67, 19.74], [8.463, 10.436, 19.748], [4.563, 5.35, 20.227], [6.406, 8.289, 16.652], [8.637, 3.408, 21.854], [1.587, 0.281, 14.426], [8.972, 5.75, 17.808], [0.982, 8.643, 23.881], [2.256, 8.541, 19.828], [9.944, 1.608, 20.1], [0.787, 6.725, 18.915], [4.791, 5.145, 22.338], [8.67, 8.649, 23.817], [8.634, 10.396, 21.862], [0.693, 5.318, 13.546], [5.911, 3.398, 22.041], [3.421, 1.65, 23.82], [8.64, 6.907, 21.852], [6.246, 5.298, 16.456], [0.667, 6.901, 22.052], [0.512, 1.761, 18.181], [1.604, 8.397, 16.8], [9.356, 5.187, 20.29], [3.423, 8.64, 23.808], [7.381, 6.898, 23.434], [8.649, 2.26, 17.716], [10.047, 5.153, 22.339], [7.443, 1.662, 20.148], [4.663, 8.698, 20.266], [7.376, 3.403, 23.434], [3.388, 6.879, 21.86], [8.756, 7.026, 19.664], [3.443, 10.31, 19.705], [10.047, 8.648, 22.351], [3.382, 10.402, 21.863], [3.382, 3.389, 21.854], [3.421, 5.136, 23.814], [10.048, 1.651, 22.346], [0.98, 1.651, 23.876], [0.978, 5.151, 23.872], [7.378, 10.4, 23.442], [5.915, 8.554, 18.711], [0.006, 3.698, 18.531], [0.659, 3.401, 22.055], [2.132, 10.396, 23.451], [6.232, 8.646, 23.866], [0.66, 10.398, 22.068], [8.694, 3.322, 19.68], [5.45, 5.241, 18.469], [6.226, 5.149, 23.863], [9.985, 8.658, 15.087], [8.668, 5.157, 23.805], [4.802, 5.087, 12.442], [5.995, 1.828, 18.749], [6.782, 3.782, 18.971], [1.68, 0.196, 18.815], [2.13, 6.892, 23.445], [0.751, 8.875, 18.547], [1.938, 8.229, 13.917], [4.79, 1.65, 22.344], [9.918, 8.737, 20.135], [6.228, 1.656, 23.867], [9.241, 3.672, 15.219], [7.459, 8.622, 20.055], [4.799, 8.644, 22.341], [7.955, 2.162, 15.905], [5.906, 10.4, 22.057], [9.753, 1.046, 15.291], [2.131, 3.397, 23.443], [5.913, 6.895, 22.043], [4.305, 6.988, 18.268], [0.46, 5.878, 16.004], [2.372, 2.597, 18.881], [7.712, 6.941, 16.696], [4.246, 3.502, 18.179], [2.469, 4.816, 18.548], [1.004, 2.733, 13.803], [6.806, 1.576, 10.432], [7.596, 0.032, 15.667], [5.676, 10.289, 16.282], [4.517, 10.062, 17.982], [9.64, 5.191, 14.521], [9.168, 9.817, 16.176], [6.032, 4.692, 15.288], [6.913, 6.649, 18.689], [6.052, 1.736, 16.707], [4.624, 1.414, 20.13], [3.0, 3.619, 18.557], [8.355, 6.426, 15.108], [6.669, 3.649, 14.997], [0.991, 7.655, 15.34], [0.227, 5.359, 17.807], [8.953, 8.214, 17.486], [5.176, 5.201, 14.513], [6.914, 10.417, 18.444]]}, "structure_after_r2SCAN": {"cell_angstrom": [10.5, 10.5, 29.0], "elements": "Si Si Si O Si O Si O O O O Si Si Si Si O O Si O Si Si O O Si O Si O O Si O O Si O Si O Si Si O Si Si Si O O O O O O O O Si O O O O Si O O O O O O O O O O O O O O O O O O Hf Hf O O O O O O O O O Hf O O O O O O O O Hf O O O Hf O Hf O O Hf O Hf Hf Hf O O O Hf O O Hf Hf O O Hf O O Hf Hf O O O Hf Hf O O Hf Hf O Hf O O O O Hf Hf O O Hf O O O O Ti O O O O O Ti O Ti Ti C O O O C O O Ti Ti O O O", "tags": "101111000111011101011101101001101000010001110000010101001001000001010111211112112111222122212111221211221122222222112222112121111211212112121221111111111111111111111111", "positions_angstrom": [[4.348, 7.394, 10.328], [4.583, 10.281, 6.044], [8.182, 6.296, 11.699], [2.698, 10.044, 12.083], [9.489, 8.967, 11.746], [8.518, 3.838, 9.979], [7.96, 3.932, 8.429], [3.571, 0.845, 5.286], [2.392, 4.998, 7.548], [9.974, 10.468, 17.787], [5.714, 6.911, 9.564], [0.912, 1.536, 14.819], [2.43, 1.911, 5.802], [3.633, 10.394, 10.855], [5.397, 2.248, 10.39], [2.84, 0.592, 9.626], [4.439, 0.126, 7.646], [1.468, 3.89, 12.682], [9.932, 1.533, 7.302], [9.371, 3.644, 11.336], [8.252, 1.041, 10.982], [3.14, 6.635, 9.579], [4.771, 2.489, 8.824], [1.677, 9.624, 13.212], [5.481, 3.672, 11.098], [3.667, 1.329, 8.448], [0.495, 3.672, 11.348], [2.744, 3.464, 5.374], [8.448, 7.494, 6.6], [0.192, 9.612, 12.577], [4.322, 9.018, 10.344], [3.612, 7.319, 6.331], [1.374, 2.098, 16.259], [7.721, 10.218, 5.862], [0.664, 5.128, 5.682], [2.115, 6.365, 8.379], [6.062, 6.389, 8.069], [8.851, 2.22, 11.954], [2.249, 4.91, 5.923], [8.604, 1.15, 8.156], [9.87, 1.815, 5.698], [3.019, 4.146, 12.434], [10.085, 8.566, 10.29], [8.659, 6.438, 10.129], [9.361, 3.34, 5.361], [0.924, 1.578, 5.233], [7.606, 2.42, 7.971], [9.434, 7.773, 7.878], [8.337, 8.736, 5.56], [9.843, 7.271, 9.342], [4.711, 6.505, 7.209], [4.592, 1.131, 11.273], [7.852, 10.403, 7.475], [8.865, 7.606, 12.411], [9.651, 4.77, 6.104], [9.295, 4.494, 7.677], [0.663, 6.376, 9.107], [6.132, 10.405, 5.517], [3.072, 6.178, 5.274], [8.967, 4.925, 12.351], [4.128, 8.732, 5.744], [7.008, 7.414, 7.294], [8.808, 6.131, 5.77], [6.715, 4.896, 8.059], [2.352, 7.602, 7.34], [4.855, 10.294, 14.784], [8.712, 0.802, 5.119], [4.216, 6.807, 11.814], [2.51, 1.845, 7.43], [9.152, 0.901, 9.644], [6.696, 5.98, 12.087], [8.311, 10.097, 11.707], [8.744, 1.707, 23.659], [3.077, 6.696, 19.595], [8.55, 10.483, 19.606], [4.629, 5.368, 20.078], [6.497, 8.306, 16.509], [8.714, 3.458, 21.704], [1.696, 0.175, 14.441], [9.063, 5.778, 17.667], [1.06, 8.693, 23.732], [2.376, 8.578, 19.684], [10.023, 1.655, 19.949], [0.884, 6.759, 18.8], [4.868, 5.195, 22.189], [8.748, 8.699, 23.668], [8.711, 10.446, 21.712], [0.826, 5.186, 13.465], [5.988, 3.448, 21.892], [3.498, 1.7, 23.671], [8.717, 6.957, 21.703], [6.307, 5.292, 16.316], [0.744, 6.951, 21.903], [0.608, 1.798, 18.05], [1.731, 8.435, 16.716], [9.454, 5.232, 20.135], [3.5, 8.69, 23.659], [7.458, 6.948, 23.285], [8.746, 2.291, 17.557], [10.124, 5.203, 22.19], [7.529, 1.709, 19.993], [4.778, 8.782, 20.122], [7.453, 3.453, 23.285], [3.465, 6.929, 21.711], [8.84, 7.073, 19.516], [3.55, 10.363, 19.558], [10.124, 8.698, 22.202], [3.459, 10.452, 21.714], [3.46, 3.439, 21.705], [3.498, 5.186, 23.665], [10.125, 1.701, 22.197], [1.057, 1.701, 23.727], [1.055, 5.201, 23.723], [7.456, 10.45, 23.293], [6.011, 8.598, 18.564], [0.094, 3.734, 18.399], [0.736, 3.451, 21.906], [2.209, 10.446, 23.302], [6.309, 8.696, 23.716], [0.738, 10.448, 21.919], [8.775, 3.374, 19.53], [5.536, 5.279, 18.333], [6.303, 5.199, 23.714], [10.078, 8.642, 15.009], [8.745, 5.207, 23.656], [4.862, 5.064, 12.352], [6.089, 1.864, 18.588], [6.875, 3.83, 18.826], [1.764, 0.241, 18.713], [2.208, 6.942, 23.296], [0.86, 8.923, 18.44], [2.018, 8.148, 13.824], [4.868, 1.7, 22.195], [10.007, 8.777, 19.997], [6.306, 1.706, 23.718], [9.389, 3.649, 15.076], [7.548, 8.666, 19.906], [4.876, 8.694, 22.192], [8.073, 2.16, 15.753], [5.983, 10.45, 21.908], [9.854, 1.022, 15.166], [2.208, 3.447, 23.294], [5.99, 6.945, 21.894], [4.399, 7.035, 18.157], [0.549, 5.91, 15.891], [2.478, 2.64, 18.708], [7.788, 6.939, 16.561], [4.344, 3.54, 17.978], [2.578, 4.856, 18.363], [1.142, 2.578, 13.616], [6.831, 1.492, 10.404], [7.695, 0.04, 15.533], [5.764, 10.313, 16.114], [4.615, 10.113, 17.829], [9.747, 5.175, 14.387], [9.241, 9.803, 16.09], [6.095, 4.66, 15.165], [7.001, 6.679, 18.549], [6.162, 1.758, 16.55], [4.722, 1.467, 19.973], [3.105, 3.659, 18.367], [8.449, 6.412, 15.001], [6.802, 3.668, 14.854], [1.088, 7.665, 15.281], [0.319, 5.394, 17.687], [9.012, 8.234, 17.39], [5.167, 5.098, 14.424], [7.016, 10.459, 18.294]]}, "run_times": ["melt and quench of 2 cells with the learned potential PET-MAD, 64 runs (168 atoms): 2,254 to 6,858 s each on 4 vCPUs (AMD EPYC, Intel Xeon).", "r²SCAN relaxation, 124 runs (168 atoms): 97 to 1,110 s each on 16 vCPUs (AMD EPYC, Intel Xeon).", "HSE06 single point, 4 runs (168 atoms): 434 to 783 s each on 16 vCPUs (AMD EPYC, Intel Xeon)."]}